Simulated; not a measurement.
{"formula": "C19H12F4I2O2S", "space_group": "P-1", "property": "orbital make-up of the electronic states", "method": {"name": "r²SCAN+rVV10, with Löwdin's projections of the states", "program": "our DFT code", "known_error": "In our tests on 61 crystals, our DFT code and VASP agreed within 0.05 eV on a centre and 1 point on a share nine times in ten, but another choice of orbitals often changes a share by 10 to 60% of itself, and typically moves a centre by 0.1 eV, or by 0.3 for an early metal's d and 0.7 for a metal's p."}, "notes": ["Our DFT code projects the states on free atoms' orbitals, made orthogonal by Löwdin's method, and our own script averages over energy, so counts and shares are approximate.", "A shell's centre is the mean energy of the middle 80% of its filled states, over all its element's atoms, and its marks are the means around their 10% and 90% points. Its count includes its share of the bonds, so a formally empty shell has one too.", "What a shell has below the lowest energy that is counted, as in the 2s bands of N, O and F, is left out, so its count can be short.", "Energies are from the valence-band top, and states are counted down to −12 eV. A shell may have gaps between its marks, so its centre is a mean and needn't be a level. Weight in a distant band can pull a mark far out, and the centre too.", "The shares of the highest filled and the lowest empty state are means over any states that are degenerate with them. Those within 0.3 eV can differ, since a flatter band nearby can outweigh that state.", "The rest of the states lies in shells that aren't named, such as most elements' outer s, or in no orbital, as between the atoms.", "These states are calculated without spin–orbit coupling, which would split I 5p.", "The remaining notes are on the crystal's structure and ground state.", "In a crystal of molecules, the gap in r²SCAN+rVV10 was typically 35 to 45% narrower than by G₀W₀ in our tests."], "structure": {"cell": {"a": 7.909, "b": 8.189, "c": 15.263, "alpha": 99.09, "beta": 98, "gamma": 91.74}, "sites": [["C", "2i", 0.0079, 0.4927, 0.0899], ["C", "2i", 0.0755, 0.6375, 0.972], ["C", "2i", 0.0821, 0.6282, 0.0625], ["C", "2i", 0.1315, 0.4171, 0.6307], ["C", "2i", 0.1691, 0.0582, 0.2694], ["C", "2i", 0.169, 0.3265, 0.5514], ["C", "2i", 0.1635, 0.5881, 0.6477], ["C", "2i", 0.2233, 0.9822, 0.3428], ["C", "2i", 0.237, 0.4034, 0.4881], ["C", "2i", 0.2343, 0.665, 0.5856], ["C", "2i", 0.2699, 0.5744, 0.505], ["C", "2i", 0.2834, 0.1567, 0.2361], ["C", "2i", 0.3644, 0.5778, 0.3639], ["C", "2i", 0.393, 0.0039, 0.3832], ["C", "2i", 0.402, 0.3691, 0.0152], ["C", "2i", 0.4343, 0.3727, 0.9285], ["C", "2i", 0.4522, 0.1811, 0.2766], ["C", "2i", 0.466, 0.494, 0.0852], ["C", "2i", 0.5051, 0.1048, 0.3503], ["H", "2i", 0.0372, 0.0409, 0.2382], ["H", "2i", 0.0773, 0.3556, 0.679], ["H", "2i", 0.1437, 0.1932, 0.5375], ["H", "2i", 0.1339, 0.9053, 0.3684], ["H", "2i", 0.1324, 0.6634, 0.7078], ["H", "2i", 0.2403, 0.2143, 0.1784], ["H", "2i", 0.2626, 0.3304, 0.4262], ["H", "2i", 0.2464, 0.5146, 0.3265], ["H", "2i", 0.4085, 0.6718, 0.3282], ["H", "2i", 0.4372, 0.9404, 0.4384], ["H", "2i", 0.4627, 0.4886, 0.3725], ["H", "2i", 0.4576, 0.7429, 0.7489], ["O", "2i", 0.1824, 0.9508, 0.6817], ["O", "2i", 0.335, 0.6637, 0.449], ["S", "2i", 0.2729, 0.8848, 0.6039], ["I", "2i", 0.1852, 0.8407, 0.9301], ["I", "2i", 0.3352, 0.1865, 0.8225], ["F", "2i", 0.0193, 0.4898, 0.1778], ["F", "2i", 0.162, 0.7482, 0.125], ["F", "2i", 0.3081, 0.2432, 0.033], ["F", "2i", 0.4287, 0.4832, 0.1671]], "relaxed_in": "r²SCAN+rVV10", "starting_structure": "a measured one from the Crystallography Open Database"}, "values": {"filled_shells": {"C 2p": {"electrons_per_atom": 2.7, "centre_eV": -5.08, "lower_mark_eV": -9.7, "upper_mark_eV": -1.1}, "H 1s": {"electrons_per_atom": 0.7, "centre_eV": -5.58, "lower_mark_eV": -9.5, "upper_mark_eV": -3.1}, "O 2p": {"electrons_per_atom": 4.5, "centre_eV": -3.73, "lower_mark_eV": -7.4, "upper_mark_eV": -0.6}, "S 3p": {"electrons_per_atom": 2.7, "centre_eV": -5.01, "lower_mark_eV": -8.4, "upper_mark_eV": -0.9}, "I 5p": {"electrons_per_atom": 4.8, "centre_eV": -2.08, "lower_mark_eV": -5.1, "upper_mark_eV": -0.8}, "F 2p": {"electrons_per_atom": 5.2, "centre_eV": -6.76, "lower_mark_eV": -9.9, "upper_mark_eV": -4.0}}, "shares_within_0.3_eV_of_the_valence_band_top_percent": {"C 2p": 61, "O 2p": 25, "S 3p": 5, "I 5p": 3, "H 1s": 2, "the rest": 4}, "shares_within_0.3_eV_of_the_conduction_band_bottom_percent": {"C 2p": 48, "I 5p": 22, "F 2p": 5, "S 3p": 3, "O 2p": 1, "the rest": 21}, "shares_of_the_highest_filled_state_percent": {"C 2p": 66, "O 2p": 21, "S 3p": 4, "I 5p": 4, "H 1s": 2, "the rest": 3}, "shares_of_the_lowest_empty_state_percent": {"I 5p": 34, "C 2p": 23, "F 2p": 8, "H 1s": 1, "S 3p": 1, "the rest": 33}}, "ground_state": {"method": "r²SCAN+rVV10", "program": "our DFT code", "energy_above_hull_meV_per_atom": 326, "magnetic_order": "none"}, "notes_on_the_results": {"notes": ["The remaining notes are on the crystal's structure and ground state.", "Its volume ends 7% smaller than in the measured structure from which it began. The calculation leaves out thermal and zero-point expansion."]}, "run_times": {"this_property": ["Our DFT code, r²SCAN+rVV10 single point with density of states (80 atoms, 36 k-points, 196-point k-mesh for the density of states): 9.7 min on 16 vCPUs (Intel Xeon)."]}}